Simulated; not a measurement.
{"formula": "SrF2", "space_group": "Fm-3m", "property": "the optical frequencies, with the atoms that move in each", "method": {"name": "lattice dynamics at Γ, starting from the crystal as relaxed in SCAN", "program": "VASP 6.6.1", "run_in": "SCAN", "as_run": ["VASP calculated the vibrations at Γ from displacements in SCAN, for the relaxed crystal."], "in_general": "The harmonic frequencies at the zone centre of the primitive cell are calculated in the ground state's own method and magnetic order, for a metal or an insulator. They leave out the longitudinal shift, anharmonicity and the rest of the zone, so they can't show that a crystal is stable. Against 15 or more crystals' measurements, r²SCAN's and HSE06's highest frequency was typically 2 or 3% off, more if soft. Our DFT code gives the force constants, or VASP the forces on displaced atoms, from which our own scripts take them. The scripts impose the crystal's symmetry and the acoustic sum rule, and find the modes."}, "notes": ["VASP calculated the vibrations at Γ from displacements in SCAN, for the relaxed crystal."], "values": {"lowest_optical_vibration_at_Γ_in_cm⁻¹": 239, "highest_vibration_at_Γ_without_the_longitudinal_shift_in_cm⁻¹": 300}, "structure": {"cell": {"a": 5.758}, "sites": [["Sr", "4a", 0, 0, 0], ["F", "8c", 0.25, 0.25, 0.25]], "relaxed_in": "SCAN", "starting_structure": "a measured one from the Crystallography Open Database"}, "notes_on_the_results": {"notes": ["Optical vibrations at Γ in cm⁻¹, each with the element that has the largest share of its kinetic energy: 239 (×3, 70% F), 300 (×3, 100% F). In a polar crystal these are the transverse frequencies.", "Each element's frequency in cm⁻¹, if one of its atoms moved in every primitive cell, all in step, with the other atoms held, as a root mean square over sites and directions: Sr 132 and F 255. The root mean square of all the frequencies at Γ, with the three acoustic ones as zero, is 222 cm⁻¹."]}, "run_times": {"this_calculation": ["VASP, SCAN forces in one displaced cell for Γ phonons, 4 runs (3 atoms, 6×6×6 k-mesh): 27 to 57 s each on 16 vCPUs (AMD EPYC), summing to 2.9 min."]}}